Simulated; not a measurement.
{"formula": "NbVCl6", "space_group": "P-31m", "property": "electric field gradients and quadrupole couplings", "method": {"name": "r²SCAN+U+rVV10 (U = 1 eV on V)", "program": "dft", "known_error": "In our tests on 74 crystals, none a known magnet or with a U, 83 quadrupole couplings lay typically 10% from the measured ones, but small ones can be far off, and in four salts with nearly degenerate d orbitals Fe's Mössbauer splittings were mostly 1.6 to 3 times too large."}, "notes": ["The gradients are for atoms at rest. Vzz is the tensor's principal value of largest size. A coupling is the size of eQVzz/h, for the isotope's tabulated quadrupole moment Q (Stone, IAEA, INDC(NDS)-0833, 2021).", "The gradients are those of the magnetic state, whose order, uneven filling of the orbitals or slight distortion can give a site a gradient or an asymmetry that the structure's symmetry forbids. Where it makes a site's atoms differ, the largest is given. An NQR line leaves out the hyperfine field of that order, which would split it.", "The remaining notes are on the crystal's structure and ground state.", "r²SCAN+U+rVV10 can choose the wrong magnetic order, or give one to a crystal that really has none."], "caution": "Some of these results are doubtful; see the notes after them.", "structure": {"cell": {"a": 6.197, "c": 5.885}, "sites": [["Nb", "1a", 0, 0, 0], ["V", "1b", 0, 0, 0.5], ["Cl", "6k", 0.315, 0, 0.2435]], "relaxed_in": "r²SCAN+U+rVV10 (U = 1 eV on V)", "starting_structure": "a calculated one, made by putting other elements into a structure from the Materials Project or the Crystallography Open Database and relaxing it with the learned potential PET-OMat"}, "values": {"sites": {"Nb": {"Vzz_1e21_V_per_m2": -16.8, "asymmetry": 0.0, "isotope": "93Nb", "quadrupole_coupling_size_MHz": 130, "highest_NQR_line_MHz": 21.7}, "V": {"Vzz_1e21_V_per_m2": -0.25, "asymmetry": 0.0, "isotope": "51V", "quadrupole_coupling_size_MHz": 0.32, "highest_NQR_line_MHz": 0.069}, "Cl": {"Vzz_1e21_V_per_m2": -6.23, "asymmetry": 0.87, "Vzz_axis": "at right angles to c", "isotope": "35Cl", "quadrupole_coupling_size_MHz": 12.3, "highest_NQR_line_MHz": 6.89}}}, "ground_state": {"method": "r²SCAN+U+rVV10", "program": "dft", "energy_above_hull_meV_per_atom": 41, "magnetic_order": "ferrimagnetic", "kind_of_order_is_decided_in_this_method": false}, "notes_on_the_results": {"notes": ["By Löwdin's projections, Cl's p orbital along the axis of Vzz holds 1.85 electrons, and the two across it 1.76 each on average. These counts move charge from anions to cations, so they compare only between sites with like neighbours, and to about 0.03 electron. In our tests an imbalance of under 0.2 electron followed the gradient poorly.", "Where the asymmetry is near 1, Vzz's sign and axis say little.", "The remaining notes are on the crystal's structure and ground state.", "The magnetic order is undecided, since the lowest states are too close to rank with confidence.", "The electrons with a U may settle in several states, and this is the lowest that a search found in this cell.", "The crystal has moments on Nb, which has no U, and in our tests on such compounds the gap in r²SCAN+U+rVV10 was typically a third of HSE06's."]}, "run_times": {"this_property": ["r²SCAN+U+rVV10 single point with electric field gradients (8 atoms, 252 k-points, spin-polarised): 63 s on 4 vCPUs (Intel Xeon).", "r²SCAN+U+rVV10 single point (8 atoms, 252 k-points, spin-polarised): 95 s on 4 vCPUs (Intel Xeon).", "Together these used 11 vCPU-minutes."]}}